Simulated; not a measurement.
{"formula": "Cs2OsBr2Cl4", "space_group": "I4/mmm", "property": "electric field gradients and quadrupole couplings", "method": {"name": "r²SCAN+rVV10", "program": "dft", "known_error": "These runs use the DFT code's usual PAW data, as the ground state did."}, "notes": ["The gradients are for atoms at rest. Vzz is the tensor's principal value of largest size. A coupling is the size of eQVzz/h, for the isotope's tabulated quadrupole moment Q (Stone, IAEA, INDC(NDS)-0833, 2021).", "Spin–orbit coupling is left out, which can move the gradients at and beside Os. In our tests it moved some heavy elements' by next to nothing, and Bi's in Bi₂Se₃ by over half.", "We haven't compared a gradient at Os with measurement, so the known error doesn't cover it.", "The gradients are those of the magnetic state, whose order, uneven filling of the orbitals or slight distortion can give a site a gradient or an asymmetry that the structure's symmetry forbids. Where it makes a site's atoms differ, the largest is given. An NQR line leaves out the hyperfine field of that order, which would split it.", "The gradient at Os depends on how its open d shell is filled, which spin–orbit coupling, left out here, can change. In our tests on four salts of Fe with nearly degenerate d orbitals, the splittings were mostly 1.6 to 3 times too large.", "The remaining notes are on the crystal's structure and ground state.", "Without a U, the gap in r²SCAN+rVV10 of a compound with moments on an open d shell can be several times too narrow.", "The magnetic orders were compared without spin–orbit coupling, which is strong on Os, and can change which is lowest.", "r²SCAN+rVV10 can choose the wrong magnetic order, or give one to a crystal that really has none."], "caution": "Some of these results are doubtful; see the notes after them.", "structure": {"cell": {"a": 7.35, "c": 10.105}, "sites": [["Cs", "4d", 0, 0.5, 0.25], ["Os", "2a", 0, 0, 0], ["Br", "4e", 0, 0, 0.2482], ["Cl", "8h", 0.2252, 0.2252, 0]], "relaxed_in": "r²SCAN+rVV10", "starting_structure": "a calculated one, made by putting other elements into a structure from the Materials Project or the Crystallography Open Database and relaxing it with the learned potential PET-OMat"}, "values": {"sites": {"Cs": {"Vzz_1e21_V_per_m2": 2.12, "asymmetry": 0.81, "isotope": "133Cs", "quadrupole_coupling_size_MHz": 0.176, "highest_NQR_line_MHz": 0.035}, "Os": {"Vzz_1e21_V_per_m2": 36.0, "asymmetry": 0.18, "Vzz_axis": "at right angles to c", "isotope": "189Os", "quadrupole_coupling_size_MHz": 748, "highest_NQR_line_MHz": 376}, "Br": {"Vzz_1e21_V_per_m2": 38.5, "asymmetry": 0.27, "isotope": "79Br", "quadrupole_coupling_size_MHz": 288, "highest_NQR_line_MHz": 146}, "Cl": {"Vzz_1e21_V_per_m2": 17.3, "asymmetry": 0.2, "isotope": "35Cl", "quadrupole_coupling_size_MHz": 34.1, "highest_NQR_line_MHz": 17.2}}}, "ground_state": {"method": "r²SCAN+rVV10", "program": "dft", "energy_above_hull_meV_per_atom": 1, "magnetic_order": "antiferromagnetic"}, "notes_on_the_results": {"notes": ["Where the asymmetry is near 1, Vzz's sign and axis say little.", "The remaining notes are on the crystal's structure and ground state.", "By the formula's charges, its Os has four 5d electrons, and in an octahedron spin–orbit coupling usually leaves such an ion with no moment (J = 0). So the real crystal may well have no moments on Os, and no order of them. In our tests K₂OsBr₆ and Ba₂YIrO₆ kept their moments even with the coupling, though both are really non-magnetic (Warzanowski et al., doi:10.1103/PhysRevB.108.125120, 2023; and Hammerath et al., arXiv:1707.06027, 2017)."]}, "run_times": {"this_property": ["r²SCAN+rVV10 single point with electric field gradients (18 atoms, 72 k-points, spin-polarised): 65 s on 4 vCPUs (Intel Xeon)."]}}